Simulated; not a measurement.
{"formula": "Na2ZnPt2O6", "space_group": "C2/m", "property": "spin–orbit splittings at the band edges", "method": {"name": "r²SCAN with spin–orbit coupling", "program": "dft", "known_error": "In our tests on 11 semiconductors with no atom heavier than tellurium, r²SCAN's split-off energies were typically 5% under the measured ones (in Carrier and Wei, arXiv:cond-mat/0403409), while its gaps are usually too narrow, and its spin splittings have had only one test against measurement (Sakano et al., arXiv:1205.3005)."}, "notes": ["The bands, and so the gap, were made self-consistent with spin–orbit coupling, with no atom moved.", "The crystal has an inversion, which with time reversal keeps every level twofold, so no band's spins are split.", "Coordinates of k are in the reciprocal axes of the conventional cell.", "The remaining notes are on the crystal's structure and ground state.", "The gap of an oxide of Zn, Cd, In or tetravalent Sn in r²SCAN is often half the real one."], "structure": {"cell": {"a": 5.308, "b": 9.346, "c": 5.592, "beta": 108}, "sites": [["Na", "4g", 0, 0.1626, 0], ["Zn", "2c", 0, 0, 0.5], ["Pt", "4h", 0, 0.3346, 0.5], ["O", "4i", 0.2743, 0, 0.308], ["O", "8j", 0.2336, 0.1754, 0.6949]], "relaxed_in": "r²SCAN", "starting_structure": "a calculated one from the Alexandria database"}, "values": {"r²SCAN_gap_without_the_coupling_eV": 2.38, "r²SCAN_gap_with_the_coupling_eV": 2.29, "valence_top_at": "zone-boundary point k = (0, 1, 0)", "conduction_bottom_at": "near k = (0.71, 0, −0.33)", "valence_spin_splitting_meV": 0, "valence_spin_splitting_coefficient_α_eV_Å": 0, "conduction_spin_splitting_meV": 0, "conduction_spin_splitting_coefficient_α_eV_Å": 0}, "ground_state": {"method": "r²SCAN", "program": "dft", "energy_above_hull_meV_per_atom": 0, "magnetic_order": "none"}, "notes_on_the_results": {"notes": ["Without the coupling, neither edge is a threefold level that lies clear of the other bands, so no split-off energy is given."]}, "run_times": {"this_property": ["r²SCAN+SOC single point with band energies (11 atoms, 80 k-points, with a search for the band edges over many further k-points): 15 s on 16 vCPUs (Intel Xeon)."]}}